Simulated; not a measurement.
{"formula": "CsK2Na3I6", "space_group": "C2/m", "property": "electric field gradients and quadrupole couplings", "method": {"name": "r²SCAN+rVV10", "program": "dft", "known_error": "In our tests on 74 crystals, 83 quadrupole couplings of various elements lay typically 10% from the measured ones, and within 25% four times in five, though small ones can be far off."}, "notes": ["The gradients are for atoms at rest. Vzz is the tensor's principal value of largest size. A coupling is the size of eQVzz/h, for the isotope's tabulated quadrupole moment Q (Stone, IAEA, INDC(NDS)-0833, 2021). A site's number counts its element's sites in the structure's order.", "Spin–orbit coupling is left out, which can move the gradients at and beside I. In our tests it moved some heavy elements' by next to nothing, and Bi's in Bi₂Se₃ by over half.", "The remaining notes are on the crystal's structure and ground state.", "The gap of a halide in r²SCAN+rVV10 is typically 25 to 35% too narrow, by our tests.", "With spin–orbit coupling a gap in r²SCAN+rVV10 is usually too narrow, so it needn't be nearer the real one than the gap without."], "caution": "Some of these results are doubtful; see the notes after them.", "structure": {"cell": {"a": 21.167, "b": 4.757, "c": 9.796, "beta": 104.89}, "sites": [["Cs", "2a", 0, 0, 0], ["K", "4i", 0.3325, 0, 0.6652], ["Na", "2c", 0, 0, 0.5], ["Na", "4i", 0.334, 0, 0.1716], ["I", "4i", 0.162, 0, 0.5946], ["I", "4i", 0.1785, 0, 0.0741], ["I", "4i", 0.4941, 0, 0.2822]], "relaxed_in": "r²SCAN+rVV10", "starting_structure": "a calculated one from the Alexandria database"}, "values": {"sites": {"Cs": {"Vzz_1e21_V_per_m2": -4.32, "asymmetry": 0.69, "isotope": "133Cs", "quadrupole_coupling_size_MHz": 0.358, "highest_NQR_line_MHz": 0.073}, "K": {"Vzz_1e21_V_per_m2": -0.7, "asymmetry": 0.29, "isotope": "39K", "quadrupole_coupling_size_MHz": 1.01, "highest_NQR_line_MHz": 0.514}, "Na1": {"Vzz_1e21_V_per_m2": 0.31, "asymmetry": 0.82, "isotope": "23Na", "quadrupole_coupling_size_MHz": 0.791, "highest_NQR_line_MHz": 0.437}, "Na2": {"Vzz_1e21_V_per_m2": -0.23, "asymmetry": 0.43, "isotope": "23Na", "quadrupole_coupling_size_MHz": 0.567, "highest_NQR_line_MHz": 0.292}, "I1": {"Vzz_1e21_V_per_m2": 1.56, "asymmetry": 0.47, "Vzz_axis": "at 49° to its shortest bond (to Na)", "isotope": "127I", "quadrupole_coupling_size_MHz": 26.0, "highest_NQR_line_MHz": 7.49}, "I2": {"Vzz_1e21_V_per_m2": -2.81, "asymmetry": 0.58, "Vzz_axis": "along a", "isotope": "127I", "quadrupole_coupling_size_MHz": 46.8, "highest_NQR_line_MHz": 13.3}, "I3": {"Vzz_1e21_V_per_m2": 3.89, "asymmetry": 0.87, "Vzz_axis": "towards a neighbouring Na", "isotope": "127I", "quadrupole_coupling_size_MHz": 64.7, "highest_NQR_line_MHz": 17.5}}}, "ground_state": {"method": "r²SCAN+rVV10", "program": "dft", "energy_above_hull_meV_per_atom": 33, "magnetic_order": "none"}, "notes_on_the_results": {"notes": ["By Löwdin's projections, I1's p orbital along the axis of Vzz holds 1.91 electrons, and the two across it 1.91 each on average; I2's p orbital along the axis of Vzz holds 1.86 electrons, and the two across it 1.89 each on average; I3's p orbital along the axis of Vzz holds 1.88 electrons, and the two across it 1.85 each on average. These counts move charge from anions to cations, so they compare only between sites with like neighbours, and to about 0.03 electron. In our tests an imbalance of under 0.2 electron followed the gradient poorly.", "Where the asymmetry is near 1, Vzz's sign and axis say little."]}, "run_times": {"this_property": ["r²SCAN+rVV10 single point with electric field gradients (12 atoms, 96 k-points): 19 s on 16 vCPUs (Intel Xeon).", "r²SCAN+rVV10 single point (12 atoms, 96 k-points): 52 s on 16 vCPUs (Intel Xeon).", "Together these used 19 vCPU-minutes."]}}